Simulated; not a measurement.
{"formula": "BaIn2Se4", "space_group": "Fddd", "property": "point defect", "of": {"defect": "In vacancy", "site": ["In", "32h", 0.0868, 0.3043, 0.2498]}, "method": {"name": "HSE06 supercell at one k-point, with the atoms held where r²SCAN+rVV10 left them after a search in PBEsol, and corrected for its size", "program": "VASP 6.6.1, with our DFT code for the band gap and the permittivities, and pydefect 0.10.1 for the correction", "known_error": "This sort of defect wasn't checked systematically, but donors' levels deeper than 0.1 eV were 0.3 eV from measured ones on average, and anion vacancies' 0.5 eV; it binds localised holes less deeply than our study in r²SCAN, by up to 2 eV in the widest gaps."}, "notes": ["Charges from +3 to −3 were calculated, in a supercell of 56 atoms whose images lie 13.2 Å apart. There, at one mean-value k-point, away from Γ, VASP relaxed 49 defect structures with PBEsol, and then, with r²SCAN+rVV10, the best at each charge that the defect held. A relaxation stops, often at its first step in the second functional, once it is predicted to gain under 4 meV more in the first or 8 meV in the second, and that gain is counted. One that runs out of steps may have up to 50 meV left. The size correction (after Kumagai and Oba) uses a static permittivity of 8.0 to 10.6 by axis. Of two sites it is on the one that is lowest at a charge of −3, by 0.20 eV in PBEsol. Its other charges were started only there, and on another site its levels may differ.", "The remaining notes are on the crystal's structure and ground state.", "The gap in r²SCAN+rVV10 is typically 20 to 30% too narrow, by our tests."], "caution": "Some of these results are doubtful; see the notes after them.", "values": {"host_band_gap_eV": 2.67, "stable_charges": [2, 1, -1, -3], "transition_levels": [{"charges": "+2/+1", "above_valence_band_eV": 0.25, "below_conduction_band_eV": 2.42}, {"charges": "+1/-1", "above_valence_band_eV": 1.38, "below_conduction_band_eV": 1.29}, {"charges": "-1/-3", "above_valence_band_eV": 1.92, "below_conduction_band_eV": 0.75}]}, "structure": {"origin_choice": 2, "cell": {"a": 13.639, "b": 22.529, "c": 22.768}, "sites": [["Ba", "8a", 0.125, 0.125, 0.125], ["Ba", "8b", 0.125, 0.125, 0.625], ["Ba", "16g", 0.125, 0.125, 0.3726], ["In", "32h", 0.0868, 0.3043, 0.2498], ["In", "32h", 0.1245, 0.2613, 0.7507], ["Se", "32h", 0.001, 0.25, 0.3372], ["Se", "32h", 0.0014, 0.2504, 0.6633], ["Se", "32h", 0.0043, 0.0927, 0.2488], ["Se", "32h", 0.0166, 0.0853, 0.7512]], "relaxed_in": "r²SCAN+rVV10", "starting_structure": "a calculated one from the Materials Project"}, "ground_state": {"method": "r²SCAN+rVV10", "program": "our DFT code", "energy_above_hull_meV_per_atom": 0, "magnetic_order": "none"}, "notes_on_the_results": {"notes": ["VASP then ran HSE06 on seven of the defect's structures and on the perfect cell, with the atoms held. Those are the states that were stable in r²SCAN or might become so, and the hybrid hasn't tested any other charge. The valence-band top is the perfect cell's highest level, moved by r²SCAN's step from its k-point to the true top, and the gap of 2.7 eV is HSE06's by our DFT code.", "As the Fermi level rises through the gap, the defect's charge goes from +2 to +1, then −1, then −3. (+2/+1) lies 0.25 eV above the valence-band top and 2.42 eV below the conduction-band bottom. (+1/−1) lies 1.38 eV above the valence-band top and 1.29 eV below the conduction-band bottom. It takes more than one electron at once (negative U), and there the charge 0 lies 0.36 eV higher. (−1/−3) lies 1.92 eV above the valence-band top and 0.75 eV below the conduction-band bottom. It takes more than one electron at once (negative U), and there the charge −2 lies 0.21 eV higher.", "Counting from the valence-band top, the study from r²SCAN+rVV10's energies, in the same gap, has (+2/+1) at 0.22 eV; (+1/−1) at 1.22 eV; (−1/−2) unsettled at 1.51 eV; (−2/−3) at 2.01 eV. That study's energy at a charge of −2 isn't plain r²SCAN's, whose self-interaction tends to spread a carrier. The trapped hole's energy is taken from its orbital, as calculated in the same structure without that carrier.", "At a charge of −3, its 4 nearest Se (at first 2.55 to 2.63 Å away) move by up to 0.5 Å outwards and 0.2 Å inwards. At a charge of −1, one Se atom nearby moves 1.0 Å towards the site, and then has 1 Se at 2.44 Å and 1 In at 2.61 Å, while 2 other Se atoms move 0.5 to 0.9 Å. At a charge of +1, one Se atom nearby moves 2.5 Å, into the empty site, and then has 2 Se at 2.37 Å. At a charge of +2, with one unpaired electron and 82% of the atoms' spin on three Se, one Se atom nearby moves 2.8 Å, into the empty site, and then has 3 Se at 2.38 to 2.70 Å.", "With self-interaction taken out, the study in r²SCAN traps a hole 2.01 eV from the valence-band top, at a charge of −2. Methods can differ by half an eV or more on such a carrier, even on one structure.", "At a charge of 0 at least one starting structure didn't settle, or rearranged the whole cell, and is left out. At a charge of −1 or above, the vacancy's holes can bond the anions around it in many ways. So further starting structures brought those anions together, or moved one towards the empty site. The most promising new structures, if any, were also relaxed in r²SCAN+rVV10, and count where it finds them clearly lower. A still lower one isn't ruled out. That near the valence-band top, and at so high a charge, (+2/+1) may not lie in the gap at all, given the error of the correction for the cell's size.", "At a charge of +2 it has in effect become Se on In's site beside a vacancy of Se. No barrier to that change was calculated, so a plain vacancy may persist, with other levels. Only the nearest neighbours are listed, so longer bonds may be left out.", "HSE06 often makes so wide a gap too narrow, by a few tenths of an eV or, in the widest, by over 2 eV, so levels may lie further from one edge or both than is given, and one just inside the true gap may be missed."]}, "run_times": {"this_property": ["Our DFT code, r²SCAN single point, 2 runs (56 atoms): 13 s (9 k-points) and 30 s (3×3×3 k-mesh) on 16 vCPUs (AMD EPYC).", "Our DFT code, r²SCAN single point with band energies, 3 runs (56 atoms): from 22 s (9 k-points, bands at 4 k-points) to 35 s (3×3×3 k-mesh, bands at 4 k-points) on 16 vCPUs (AMD EPYC), summing to 90 s.", "Our DFT code, HSE06 single point (56 atoms, 3 k-points): 6.6 min on 32 vCPUs (AMD EPYC).", "Our DFT code, r²SCAN DFPT Γ-point phonons, permittivity and Born charges with their ground state (56 atoms, 2×2×2 k-mesh, further k-points of its own for the field's response): 9.4 min on 16 vCPUs (AMD EPYC).", "pydefect, finite-size charge corrections, 69 runs: 1 to 4 s each on 4 vCPUs, summing to 2.4 min.", "Its runs, timed or not, include those on the perfect crystal, and the semilocal search for the defect's structures."]}}